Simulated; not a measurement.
{"series": "Core levels of the products of the adsorption of InMe3 on amorphous Al₂O₃", "what_changes": "how the surface is ended", "about": "These values are gathered from the members' own records, and the series may have further members that aren't given here. A pair of members is compared in the methods that have both. The methods disagree on it if two put it in opposite orders, each by more than any stated margin, and it's otherwise too close to tell if one is within that margin. Signs are counted likewise. A percentage is null where the mean size is within the margin. Agreement between methods doesn't show that they're right.", "quantities": [{"quantity": "In 3d5/2 binding energy from the clean face's vacuum level, in eV", "methods_and_checks": ["Plane-wave PAW DFT in VASP 6.6.1, as the difference of total energies with and without a core hole, corrected on a surface for the hole's periodic images. Each functional takes the same structure, which r²SCAN+rVV10 in our DFT code relaxed, mostly from a learned potential's proposal. Each element's binding energies are tied to one measured line, so the functionals' agreement on their size shows little, and it's their changes between members that test them. The runs have a frozen core, and on our test molecules r²SCAN's 2p shifts of Al, Si, P and S were on average 6 to 7% larger than all-electron PySCF's, by up to 0.6 eV, and some metals' were off by as large a share or more. A small shift whose initial- and final-state parts nearly cancel can be off by a larger one. A member with unlike atoms of an element gives the sort that its note names. Unless the quantity names an element, that atom can be of another element from one member to the next, as the one that binds comes first. Outside metals each face has its own zero, its vacuum level, so a change of binding energy between faces includes that of their potentials, and spectra wouldn't show it as it stands. Members can differ in their site and coverage, and their own records have the known errors."], "members": [{"member": "bare amorphous Al₂O₃", "note": "3d5/2 of In in C2H6In, bonded to 2 C, and to 2 O of the surface; its sort is unchecked against measurements", "r²SCAN": 450.45, "HSE06": 450.46, "PBEsol": 450.37}, {"member": "amorphous Al₂O₃ with 7.2 F per nm²", "note": "3d5/2 of In in C2H6In, bonded to 2 C, and to 2 F of the surface; its sort is unchecked against measurements", "r²SCAN": 452.41, "HSE06": 452.45, "PBEsol": 452.29}, {"member": "amorphous Al₂O₃ with 7.2 OH per nm²", "note": "3d5/2 of In in C2H6In, bonded to 2 C, and to 2 O of the surface; its sort is unchecked against measurements", "r²SCAN": 449.77, "HSE06": 449.8, "PBEsol": 449.64}], "agreement": {"margin": 0.1, "all methods": {"on_each_member's_sign": {"agree": 3, "disagree": 0}, "on_each_pair's_order": {"agree": 3, "disagree": 0}}, "HSE06 against r²SCAN": {"on_each_member's_sign": {"agree": 3, "disagree": 0}, "on_each_pair's_order": {"agree": 3, "disagree": 0}, "mean_difference": 0.0267, "mean_absolute_difference_as_percent_of_the_mean_size": 0.0, "mean_absolute_difference_in_changes_between_members_as_percent_of_their_mean_size": 1.1}, "PBEsol against r²SCAN": {"on_each_member's_sign": {"agree": 3, "disagree": 0}, "on_each_pair's_order": {"agree": 3, "disagree": 0}, "mean_difference": -0.11, "mean_absolute_difference_as_percent_of_the_mean_size": 0.0, "mean_absolute_difference_in_changes_between_members_as_percent_of_their_mean_size": 1.9}}}, {"quantity": "shift from free InMe3's In bonded to 3 C, in eV", "methods_and_checks": ["Plane-wave PAW DFT in VASP 6.6.1, as the difference of total energies with and without a core hole, corrected on a surface for the hole's periodic images. Each functional takes the same structure, which r²SCAN+rVV10 in our DFT code relaxed, mostly from a learned potential's proposal. Each element's binding energies are tied to one measured line, so the functionals' agreement on their size shows little, and it's their changes between members that test them. The runs have a frozen core, and on our test molecules r²SCAN's 2p shifts of Al, Si, P and S were on average 6 to 7% larger than all-electron PySCF's, by up to 0.6 eV, and some metals' were off by as large a share or more. A small shift whose initial- and final-state parts nearly cancel can be off by a larger one. A member with unlike atoms of an element gives the sort that its note names. Unless the quantity names an element, that atom can be of another element from one member to the next, as the one that binds comes first. Outside metals each face has its own zero, its vacuum level, so a change of binding energy between faces includes that of their potentials, and spectra wouldn't show it as it stands. Members can differ in their site and coverage, and their own records have the known errors."], "members": [{"member": "bare amorphous Al₂O₃", "note": "3d5/2 of In in C2H6In, bonded to 2 C, and to 2 O of the surface; counted from free InMe3's In bonded to 3 C; its sort is unchecked against measurements", "r²SCAN": -0.04, "HSE06": -0.03, "PBEsol": -0.14}, {"member": "amorphous Al₂O₃ with 7.2 F per nm²", "note": "3d5/2 of In in C2H6In, bonded to 2 C, and to 2 F of the surface; counted from free InMe3's In bonded to 3 C; its sort is unchecked against measurements", "r²SCAN": 1.92, "HSE06": 1.96, "PBEsol": 1.78}, {"member": "amorphous Al₂O₃ with 7.2 OH per nm²", "note": "3d5/2 of In in C2H6In, bonded to 2 C, and to 2 O of the surface; counted from free InMe3's In bonded to 3 C; its sort is unchecked against measurements", "r²SCAN": -0.73, "HSE06": -0.7, "PBEsol": -0.87}], "agreement": {"margin": 0.1, "all methods": {"on_each_member's_sign": {"agree": 2, "disagree": 0, "too_close_to_tell": 1}, "on_each_pair's_order": {"agree": 3, "disagree": 0}}, "HSE06 against r²SCAN": {"on_each_member's_sign": {"agree": 2, "disagree": 0, "too_close_to_tell": 1}, "on_each_pair's_order": {"agree": 3, "disagree": 0}, "mean_difference": 0.0267, "mean_absolute_difference_as_percent_of_the_mean_size": 3.0, "mean_absolute_difference_in_changes_between_members_as_percent_of_their_mean_size": 1.1}, "PBEsol against r²SCAN": {"on_each_member's_sign": {"agree": 2, "disagree": 0, "too_close_to_tell": 1}, "on_each_pair's_order": {"agree": 3, "disagree": 0}, "mean_difference": -0.127, "mean_absolute_difference_as_percent_of_the_mean_size": 14.1, "mean_absolute_difference_in_changes_between_members_as_percent_of_their_mean_size": 1.5}}}, {"quantity": "C 1s binding energy from the clean face's vacuum level, in eV", "methods_and_checks": ["Plane-wave PAW DFT in VASP 6.6.1, as the difference of total energies with and without a core hole, corrected on a surface for the hole's periodic images. Each functional takes the same structure, which r²SCAN+rVV10 in our DFT code relaxed, mostly from a learned potential's proposal. Each element's binding energies are tied to one measured line, so the functionals' agreement on their size shows little, and it's their changes between members that test them. The runs have a frozen core, and on our test molecules r²SCAN's 2p shifts of Al, Si, P and S were on average 6 to 7% larger than all-electron PySCF's, by up to 0.6 eV, and some metals' were off by as large a share or more. A small shift whose initial- and final-state parts nearly cancel can be off by a larger one. A member with unlike atoms of an element gives the sort that its note names. Unless the quantity names an element, that atom can be of another element from one member to the next, as the one that binds comes first. Outside metals each face has its own zero, its vacuum level, so a change of binding energy between faces includes that of their potentials, and spectra wouldn't show it as it stands. Members can differ in their site and coverage, and their own records have the known errors."], "members": [{"member": "bare amorphous Al₂O₃", "note": "1s of C in CH3, bonded to 3 H, and to Al of the surface; its sort is unchecked against measurements", "r²SCAN": 289.02, "HSE06": 289.08, "PBEsol": 289.07}, {"member": "amorphous Al₂O₃ with 7.2 F per nm²", "note": "1s of C in CH3, bonded to 3 H, and to Al of the surface; its sort is unchecked against measurements", "r²SCAN": 290.33, "HSE06": 290.41, "PBEsol": 290.36}, {"member": "amorphous Al₂O₃ with 7.2 OH per nm²", "note": "1s of C in CH3, bonded to 3 H, and to Al of the surface; its sort is unchecked against measurements", "r²SCAN": 287.85, "HSE06": 287.91, "PBEsol": 287.93}], "agreement": {"margin": 0.1, "all methods": {"on_each_member's_sign": {"agree": 3, "disagree": 0}, "on_each_pair's_order": {"agree": 3, "disagree": 0}}, "HSE06 against r²SCAN": {"on_each_member's_sign": {"agree": 3, "disagree": 0}, "on_each_pair's_order": {"agree": 3, "disagree": 0}, "mean_difference": 0.0667, "mean_absolute_difference_as_percent_of_the_mean_size": 0.0, "mean_absolute_difference_in_changes_between_members_as_percent_of_their_mean_size": 0.8}, "PBEsol against r²SCAN": {"on_each_member's_sign": {"agree": 3, "disagree": 0}, "on_each_pair's_order": {"agree": 3, "disagree": 0}, "mean_difference": 0.0533, "mean_absolute_difference_as_percent_of_the_mean_size": 0.0, "mean_absolute_difference_in_changes_between_members_as_percent_of_their_mean_size": 2.0}}}, {"quantity": "shift from free InMe3's C bonded to 3 H and In, in eV", "methods_and_checks": ["Plane-wave PAW DFT in VASP 6.6.1, as the difference of total energies with and without a core hole, corrected on a surface for the hole's periodic images. Each functional takes the same structure, which r²SCAN+rVV10 in our DFT code relaxed, mostly from a learned potential's proposal. Each element's binding energies are tied to one measured line, so the functionals' agreement on their size shows little, and it's their changes between members that test them. The runs have a frozen core, and on our test molecules r²SCAN's 2p shifts of Al, Si, P and S were on average 6 to 7% larger than all-electron PySCF's, by up to 0.6 eV, and some metals' were off by as large a share or more. A small shift whose initial- and final-state parts nearly cancel can be off by a larger one. A member with unlike atoms of an element gives the sort that its note names. Unless the quantity names an element, that atom can be of another element from one member to the next, as the one that binds comes first. Outside metals each face has its own zero, its vacuum level, so a change of binding energy between faces includes that of their potentials, and spectra wouldn't show it as it stands. Members can differ in their site and coverage, and their own records have the known errors."], "members": [{"member": "bare amorphous Al₂O₃", "note": "1s of C in CH3, bonded to 3 H, and to Al of the surface; counted from free InMe3's C bonded to 3 H and In; its sort is unchecked against measurements", "r²SCAN": -0.33, "HSE06": -0.31, "PBEsol": -0.4}, {"member": "amorphous Al₂O₃ with 7.2 F per nm²", "note": "1s of C in CH3, bonded to 3 H, and to Al of the surface; counted from free InMe3's C bonded to 3 H and In; its sort is unchecked against measurements", "r²SCAN": 0.98, "HSE06": 1.02, "PBEsol": 0.88}, {"member": "amorphous Al₂O₃ with 7.2 OH per nm²", "note": "1s of C in CH3, bonded to 3 H, and to Al of the surface; counted from free InMe3's C bonded to 3 H and In; its sort is unchecked against measurements", "r²SCAN": -1.5, "HSE06": -1.48, "PBEsol": -1.54}], "agreement": {"margin": 0.1, "all methods": {"on_each_member's_sign": {"agree": 3, "disagree": 0}, "on_each_pair's_order": {"agree": 3, "disagree": 0}}, "HSE06 against r²SCAN": {"on_each_member's_sign": {"agree": 3, "disagree": 0}, "on_each_pair's_order": {"agree": 3, "disagree": 0}, "mean_difference": 0.0267, "mean_absolute_difference_as_percent_of_the_mean_size": 2.8, "mean_absolute_difference_in_changes_between_members_as_percent_of_their_mean_size": 0.8}, "PBEsol against r²SCAN": {"on_each_member's_sign": {"agree": 3, "disagree": 0}, "on_each_pair's_order": {"agree": 3, "disagree": 0}, "mean_difference": -0.07, "mean_absolute_difference_as_percent_of_the_mean_size": 7.5, "mean_absolute_difference_in_changes_between_members_as_percent_of_their_mean_size": 2.4}}}, {"quantity": "shift from the substrate's own line, of a surface atom that the species has changed, in eV", "methods_and_checks": ["Plane-wave PAW DFT in VASP 6.6.1, as the difference of total energies with and without a core hole, corrected on a surface for the hole's periodic images. Each functional takes the same structure, which r²SCAN+rVV10 in our DFT code relaxed, mostly from a learned potential's proposal. Each element's binding energies are tied to one measured line, so the functionals' agreement on their size shows little, and it's their changes between members that test them. The runs have a frozen core, and on our test molecules r²SCAN's 2p shifts of Al, Si, P and S were on average 6 to 7% larger than all-electron PySCF's, by up to 0.6 eV, and some metals' were off by as large a share or more. A small shift whose initial- and final-state parts nearly cancel can be off by a larger one. A member with unlike atoms of an element gives the sort that its note names. Unless the quantity names an element, that atom can be of another element from one member to the next, as the one that binds comes first. Outside metals each face has its own zero, its vacuum level, so a change of binding energy between faces includes that of their potentials, and spectra wouldn't show it as it stands. Members can differ in their site and coverage, and their own records have the known errors."], "members": [{"member": "bare amorphous Al₂O₃", "note": "1s of surface O bonded to 2 Al, and to In of the species; the mean of 1 at -0.88 and 1 at -0.41 in r²SCAN; its sort is unchecked against measurements", "r²SCAN": -0.64, "HSE06": -0.63, "PBEsol": -0.59}, {"member": "amorphous Al₂O₃ with 7.2 F per nm²", "note": "2p3/2 of surface Al bonded to 2 F and O, and to C of the species; its sort is unchecked against measurements", "r²SCAN": 0.02, "HSE06": 0.01, "PBEsol": 0.05}, {"member": "amorphous Al₂O₃ with 7.2 OH per nm²", "note": "2p3/2 of surface Al bonded to 4 O, and to C of the species; its sort is unchecked against measurements", "r²SCAN": -0.15, "HSE06": -0.13, "PBEsol": -0.13}], "agreement": {"margin": 0.1, "all methods": {"on_each_member's_sign": {"agree": 2, "disagree": 0, "too_close_to_tell": 1}, "on_each_pair's_order": {"agree": 3, "disagree": 0}}, "HSE06 against r²SCAN": {"on_each_member's_sign": {"agree": 2, "disagree": 0, "too_close_to_tell": 1}, "on_each_pair's_order": {"agree": 3, "disagree": 0}, "mean_difference": 0.00667, "mean_absolute_difference_as_percent_of_the_mean_size": 4.9, "mean_absolute_difference_in_changes_between_members_as_percent_of_their_mean_size": 4.5}, "PBEsol against r²SCAN": {"on_each_member's_sign": {"agree": 2, "disagree": 0, "too_close_to_tell": 1}, "on_each_pair's_order": {"agree": 3, "disagree": 0}, "mean_difference": 0.0333, "mean_absolute_difference_as_percent_of_the_mean_size": 12.3, "mean_absolute_difference_in_changes_between_members_as_percent_of_their_mean_size": 4.5}}}]}